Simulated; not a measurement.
{"formula": "C18H34CoN4O14", "space_group": "P-1", "property": "refractive index and optical absorption", "method": {"name": "r²SCAN+rVV10 by independent particles, moved to HSE06's gap, without excitons, local fields, phonons or spin–orbit coupling", "program": "dft", "known_error": "We have no test on magnets, and in our tests on 54 other crystals with direct gaps over 1.2 eV, it missed the refractive index measured below the gap by 3% on average."}, "notes": ["The onsets share the error of HSE06's gap. In our tests on 44 magnetic insulators of 3d metals, HSE06 missed the measured gap, mostly an edge of absorption, by 0.7 eV on average, and was usually too wide.", "Coordinates of k are in the reciprocal axes of the conventional cell.", "The remaining notes are on the crystal's structure and ground state.", "Without a U, the gap in r²SCAN+rVV10 of a compound with moments on an open d shell can be several times too narrow.", "r²SCAN+rVV10 can choose the wrong magnetic order, or give one to a crystal that really has none."], "caution": "Some of these results are doubtful; see the notes after them.", "structure": {"cell": {"a": 7.285, "b": 9.028, "c": 10.28, "alpha": 92.8, "beta": 94.49, "gamma": 113.15}, "sites": [["N", "2i", 0.1807, 0.9609, 0.369], ["N", "2i", 0.2547, 0.1906, 0.5086], ["H", "2i", 0.0794, 0.6712, 0.9409], ["H", "2i", 0.11, 0.7572, 0.2439], ["H", "2i", 0.1365, 0.5043, 0.1159], ["H", "2i", 0.1423, 0.0199, 0.2945], ["H", "2i", 0.1861, 0.5995, 0.419], ["H", "2i", 0.1787, 0.5975, 0.687], ["H", "2i", 0.2313, 0.2511, 0.431], ["H", "2i", 0.3188, 0.9067, 0.0461], ["H", "2i", 0.3213, 0.2542, 0.5969], ["H", "2i", 0.3271, 0.0182, 0.6907], ["H", "2i", 0.3508, 0.7823, 0.7717], ["H", "2i", 0.3897, 0.0913, 0.0179], ["H", "2i", 0.3657, 0.6555, 0.9875], ["H", "2i", 0.3942, 0.4069, 0.7957], ["H", "2i", 0.4314, 0.6741, 0.6571], ["H", "2i", 0.4109, 0.5445, 0.2773], ["H", "2i", 0.4632, 0.7311, 0.128], ["Co", "1a", 0, 0, 0], ["C", "2i", 0.0831, 0.3762, 0.0846], ["C", "2i", 0.1205, 0.2857, 0.1973], ["C", "2i", 0.1609, 0.8063, 0.3444], ["C", "2i", 0.1725, 0.3511, 0.9607], ["C", "2i", 0.2014, 0.7226, 0.4413], ["C", "2i", 0.2406, 0.0399, 0.4907], ["C", "2i", 0.2639, 0.7991, 0.5703], ["C", "2i", 0.2826, 0.9558, 0.5934], ["C", "2i", 0.3085, 0.7094, 0.678], ["O", "2i", 0.0553, 0.1331, 0.1814], ["O", "2i", 0.1324, 0.2091, 0.9139], ["O", "2i", 0.2124, 0.3672, 0.3023], ["O", "2i", 0.2782, 0.4743, 0.9067], ["O", "2i", 0.2834, 1.0007, 0.0531], ["O", "2i", 0.4161, 0.7593, 0.0436], ["O", "2i", 0.4724, 0.3618, 0.7439]], "relaxed_in": "r²SCAN+rVV10", "starting_structure": "a measured one from the Crystallography Open Database"}, "values": {"refractive_index_at_long_wavelengths": 1.6, "electronic_permittivity": 2.54, "refractive_index_at_589_nm": 1.61, "refractive_index_at_589_nm_by_polarisation": {"at 18° from a": 1.47, "at 16° from c": 1.63, "at 11° from b": 1.73}, "birefringence_at_long_wavelengths": 0.244, "birefringence_at_589_nm": 0.263, "abbe_number": 45, "onset_of_direct_absorption_at_1_per_μm_eV": 5.52, "onset_above_band_gap_eV": 1.43, "onset_of_direct_absorption_at_10_per_μm_eV": 5.58, "direct_absorption_at_589_nm_per_μm": 0, "efficiency_of_an_ideal_solar_cell_0.5_μm_thick_by_direct_absorption_percent": 0.0}, "ground_state": {"method": "r²SCAN+rVV10", "program": "dft", "energy_above_hull_meV_per_atom": 94, "magnetic_order": "ferromagnetic", "kind_of_order_is_decided_in_this_method": false}, "notes_on_the_results": {"notes": ["Every transition is moved up by 2.16 eV, which makes the least direct gap 4.10 eV, as in HSE06. That is also its band gap.", "The transition across r²SCAN+rVV10's least direct gap, at the zone-boundary point k = (0, 0.5, −0.5), is forbidden or nearly so: its Kane energy 2|p|²/m is under 0.01 eV. The first transition at that point whose mean Kane energy is 1 eV or more lies 1.66 eV higher.", "Direct absorption that is under 1 per μm, but can still matter in a thick piece, begins at the least direct gap of 4.10 eV.", "Some polarisation reaches 1 per μm at 5.48 eV, and at 6.47 eV all of them do, a spread of 0.99 eV. The first polarisation lies nearly perpendicular to the ac plane and the last at 14° from a, 79° apart. In between, the strongest absorption falls back to 1.3 per μm, at 6.26 eV.", "Up to 11 eV, the mean ε₂, smoothed by 0.1 eV, has peaks of 1.1 at 5.9 eV, 2.8 at 6.8 eV, 1.5 at 7.5 eV and 1.7 at 8.7 eV.", "The shift exceeds the gap that it corrects, so the strength of the absorption near the edge is uncertain. Where that absorption is strong, the index is uncertain too, even at long wavelengths. In a magnet one shift for all transitions is crude, and those within an ion's own shell, which colour many such crystals, are missing.", "The remaining notes are on the crystal's structure and ground state.", "Its volume ends 6% smaller than in the measured structure from which it began. The calculation leaves out thermal and zero-point expansion.", "The magnetic order is undecided, since the lowest states are too close to rank with confidence. The spins lie 7.3 Å or more apart and hardly couple, so they would be paramagnetic at all but the lowest temperatures."]}, "run_times": {"this_property": ["HSE06 single point with band energies (71 atoms, 12 k-points, bands at 6 k-points, spin-polarised): 2.6 min on 32 vCPUs (Intel Xeon).", "r²SCAN+rVV10 single point with independent-particle optics (71 atoms, 72 k-points, 279 bands, k·p interpolation between the k-points, spin-polarised): 2.4 min on 16 vCPUs (AMD EPYC).", "r²SCAN+rVV10 single point with independent-particle optics (71 atoms, 72 k-points, 1 k-point for the optics, 95 empty bands, spin-polarised): 4.4 min on 16 vCPUs (AMD EPYC).", "Together these used 3.2 vCPU-hours."]}}